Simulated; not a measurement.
{"formula": "AgBi3O2(PO4)2", "space_group": "P1", "property": "point defect", "of": {"defect": "interstitial O"}, "method": {"name": "r²SCAN supercell at one k-point, searched from several starting structures in PBEsol, corrected for its size, and set against HSE06's band edges", "program": "VASP 6.6.1, with our DFT code for the band edges and the permittivity, and pydefect 0.10.1 for the correction"}, "notes": ["Charges from 0 to −2 were calculated, in a supercell of 80 atoms whose images lie 10.8 Å apart. There, at one mean-value k-point, away from Γ, VASP relaxed nine defect structures with PBEsol, and then, with r²SCAN, the best at each charge that the defect held. A relaxation stops, often at its first step in the second functional, once it is predicted to gain under 4 meV more in the first or 8 meV in the second, and that gain is counted. One that runs out of steps may have up to 50 meV left. The size correction (after Kumagai and Oba) uses a static permittivity of 17 to 32 by axis.", "By these energies the crystal can't form from O₂ at 1000 K and 1 bar (−1.10 eV for O), so, of the growths that its competing phases allow, the one that needs the least of that gas is taken, whether or not it is the best. These energies put the crystal 5 meV per atom above its competing phases of other formulas, which is within the functional's error, so it is taken as level with them, which narrows the chemical potentials' range or fixes them. From its element at 0 K, whatever else that would form, it costs 0.52 eV less.", "Each charge's spin was chosen at a k-point that splits degenerate levels, and in PBEsol unless another came close there, so a higher one may be the true one. Only its likeliest places were calculated, so a lower one may have been missed. Only the nearest neighbours are listed, so longer bonds may be left out. In such a compound of Bi, HSE06's gap may be too wide as well as too narrow, and the levels' depths err with it. The edges' error also passes into the formation energies of charged states, and of those with a shallow or localised carrier.", "The remaining notes are on the crystal's structure and ground state.", "r²SCAN puts Cu's and Ag's filled d levels too high, so such a compound's gap is typically 0.8 to 1.5 eV too narrow, and can close.", "With spin–orbit coupling a gap in r²SCAN is usually too narrow, so it needn't be nearer the real one than the gap without."], "caution": "Some of these results are doubtful; see the notes after them.", "values": {"host_band_gap_eV": 3.72, "stable_charges": null, "transition_levels": [{"charges": "0/-2", "above_valence_band_eV": null, "below_conduction_band_eV": null}], "formation_energy_with_fermi_level_at_valence_band_top_eV": {"0": null, "-1": 3.6, "-2": 5.21}, "formation_energy_with_fermi_level_in_mid_gap_eV": 1.49, "growth_for_these_energies": {"chemical_potentials_from_elements_at_0_K_eV": {"O": -0.52}, "in_equilibrium_with": ["elemental Ag", "solid AgBi₆O₄(PO₄)₄ (structure by analogy)", "solid Bi₃O₃(PO₄) (structure by analogy)", "solid BiPO₄ from the Materials Project"]}}, "structure": {"cell": {"a": 5.673, "b": 6.636, "c": 6.885, "alpha": 105.64, "beta": 109.56, "gamma": 99.34}, "sites": [["Ag", "1a", 0, 0, 0], ["Bi", "1a", 0.18, 0.5857, 0.072], ["Bi", "1a", 0.4304, 0.1922, 0.7336], ["Bi", "1a", 0.7499, 0.4104, 0.327], ["P", "1a", 0.3911, 0.6506, 0.6555], ["P", "1a", 0.8098, 0.9665, 0.4295], ["O", "1a", 0.2112, 0.6411, 0.4251], ["O", "1a", 0.2132, 0.5123, 0.7303], ["O", "1a", 0.3527, 0.3189, 0.064], ["O", "1a", 0.5036, 0.8876, 0.8157], ["O", "1a", 0.5965, 0.0818, 0.4408], ["O", "1a", 0.6054, 0.5406, 0.6436], ["O", "1a", 0.6696, 0.7254, 0.2754], ["O", "1a", 0.8249, 0.3502, 0.0138], ["O", "1a", 0.9751, 0.0839, 0.3334], ["O", "1a", 0.9912, 0.9746, 0.6555]], "relaxed_in": "r²SCAN", "starting_structure": "a guess, made by putting other elements into another crystal's structure, and relaxing or resizing it with learned potentials"}, "ground_state": {"method": "r²SCAN", "program": "our DFT code", "energy_above_hull_meV_per_atom": 5, "magnetic_order": "none"}, "notes_on_the_results": {"notes": ["Aligned by the mean electrostatic potential, HSE06's valence-band top lies 0.85 eV below r²SCAN's, and its conduction-band bottom 0.29 eV above r²SCAN's, whose gap is 2.58 eV with the supercell's settings. These values leave out spin–orbit coupling, which narrows the ground state's gap by 0.46 eV. Unless it is said below, a deep level stays put while those edges move, so its depth changes by that edge's shift.", "At a charge of −2, it has 1 P at 1.62 Å and 1 Bi at 2.19 Å, and one O atom has moved 1.2 Å away from it. At a charge of 0, it has 1 Ag at 1.92 Å and 1 Bi at 2.01 Å.", "The following capture's numbers are only for information, and aren't settled, since the energy of one of its two charges isn't. At a charge of 0 the defect can capture an electron from the conduction-band bottom, which frees 2.10 eV. The atoms then move, by 4.6 amu^½ Å in mass-weighted distance, and give 0.90 eV to phonons, so the emission peaks at 1.20 eV. Of that relaxation, 0.33 eV is the correction for the cell's size, mostly for the ions' polarisation beyond it. The motion and its forces are only those within the cell. By the forces that set off that motion, the phonons' mean energy is 53 meV, and so the Huang–Rhys factor is 17. That makes the band 0.52 eV wide at half its height in the cold, and 0.59 eV at 300 K. The two states' parabolas cross 0.40 eV up, which is the classical barrier to capture without light. Any error in HSE06's gap passes into these energies. This capture is at the level (0/−1), 1.62 eV above the valence-band top and 2.10 eV below the conduction-band bottom. That isn't among the levels above, since the state at a charge of −1 seems to miss being stable by 0.01 eV (which isn't settled) where it comes nearest. In that state, with one unpaired electron and 74% of the atoms' spin on one Ag and one O, it has 1 Ag at 1.98 Å and 1 Bi at 2.03 Å. Stiff modes rule the phonons' mean energy, so the Huang–Rhys factor is a lower bound. The electron is taken from its band's edge, though by this method it first traps itself in this crystal, by 0.75 eV, which would lower the zero-phonon line by as much. In our tests in GaN, this method's emission peaks were 0.15 to 0.9 eV too low.", "No run was made at a positive charge, since the search stops where PBEsol shows no level of the defect's own for more holes, so such a state isn't ruled out.", "This method gives each carrier all of its band edge's move from r²SCAN to HSE06, or none of it, though a carrier may really take a part. Carriers that several atoms near the defect share are given none, which may leave the calculated state too low at a charge of 0. So the energy at a charge of 0 turns on that, and isn't settled. That leaves the list of stable charges and the level (0/−2) unsettled.", "These numbers aren't settled, and are only for information. The charges that came out stable are 0 and −2. With the Fermi level at the valence-band top, the formation energy came out at 1.98 eV at a charge of 0. Counted from the valence-band top, the runs put the level (0/−2) at 1.61 eV.", "With the Fermi level less than 1.12 eV below the conduction-band bottom its energy is below zero, so it would form until it had pushed the Fermi level back."], "on_the_method": {"known_error": "This sort of defect wasn't checked systematically, but donors' levels deeper than 0.1 eV were 0.4 eV from measured ones on average, and anion vacancies' 0.6 eV; formation energies were 0.5 eV off for Schottky and Frenkel pairs, nearly all in halides, and a like calculation of neutral oxygen vacancies was 0.8 eV off."}}, "run_times": {"this_property": ["Our DFT code, r²SCAN single point (16 atoms, 48 k-points): 19 s on 4 vCPUs (AMD EPYC).", "Our DFT code, HSE06 single point with band energies (16 atoms, 48 k-points, bands at 3 k-points): 3.0 min on 16 vCPUs (AMD EPYC).", "Our DFT code, r²SCAN single point with band energies (16 atoms, 100 k-points, bands at 4 k-points): 12 s on 16 vCPUs (AMD EPYC).", "Our DFT code, r²SCAN DFPT Γ-point phonons, permittivity and Born charges with their ground state (16 atoms, 80 k-points, further k-points of its own for the field's response): 92 s on 16 vCPUs (AMD EPYC).", "pydefect, finite-size charge corrections, 8 runs: 3 s each on 4 vCPUs (AMD EPYC), summing to 24 s.", "Its runs, timed or not, include those on the perfect crystal, and any on an element, but not those behind its hull of competing phases."]}}